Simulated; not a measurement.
{"formula": "YCo9Al2", "space_group": "P4/mbm", "property": "electric field gradients and quadrupole couplings", "method": {"name": "r²SCAN", "program": "dft", "known_error": "In our tests on 74 crystals, none a known magnet or with a U, 83 quadrupole couplings lay typically 10% from the measured ones, but small ones can be far off, and in four salts with nearly degenerate d orbitals Fe's Mössbauer splittings were mostly 1.6 to 3 times too large."}, "notes": ["The gradients are for atoms at rest. Vzz is the tensor's principal value of largest size. A coupling is the size of eQVzz/h, for the isotope's tabulated quadrupole moment Q (Stone, IAEA, INDC(NDS)-0833, 2021). A site's number counts its element's sites in the structure's order.", "The gradients are those of the magnetic state, whose order, uneven filling of the orbitals or slight distortion can give a site a gradient or an asymmetry that the structure's symmetry forbids. Where it makes a site's atoms differ, the largest is given. An NQR line leaves out the hyperfine field of that order, which would split it.", "The remaining notes are on the crystal's structure and ground state.", "r²SCAN puts the magnetic metals Cr, Fe and Co too low in energy beside many of their compounds, so one that has been made can seem unstable, most of all where that element is among its competing phases.", "r²SCAN can give a metal moments that are too large, or that the real one lacks, and can choose the wrong order."], "caution": "Some of these results are doubtful; see the notes after them.", "structure": {"cell": {"a": 7.95, "c": 4.811}, "sites": [["Y", "2a", 0, 0, 0], ["Co", "2c", 0, 0.5, 0.5], ["Co", "8j", 0.0698, 0.2093, 0.5], ["Co", "8k", 0.1759, 0.6759, 0.2337], ["Al", "4g", 0.3798, 0.8798, 0]], "relaxed_in": "r²SCAN", "starting_structure": "a calculated one from the Alexandria database"}, "values": {"sites": {"Y": {"Vzz_1e21_V_per_m2": -3.24, "asymmetry": 0.0}, "Co1": {"Vzz_1e21_V_per_m2": -6.66, "asymmetry": 0.03, "isotope": "59Co", "quadrupole_coupling_size_MHz": 67.7, "highest_NQR_line_MHz": 14.5}, "Co2": {"Vzz_1e21_V_per_m2": -3.59, "asymmetry": 1.0, "isotope": "59Co", "quadrupole_coupling_size_MHz": 36.5, "highest_NQR_line_MHz": 6.98}, "Co3": {"Vzz_1e21_V_per_m2": 1.02, "asymmetry": 0.59, "isotope": "59Co", "quadrupole_coupling_size_MHz": 10.4, "highest_NQR_line_MHz": 2.14}, "Al": {"Vzz_1e21_V_per_m2": -0.85, "asymmetry": 0.39, "Vzz_axis": "at right angles to c (towards a neighbouring Al)", "isotope": "27Al", "quadrupole_coupling_size_MHz": 3.0, "highest_NQR_line_MHz": 0.875}}}, "ground_state": {"method": "r²SCAN", "program": "dft", "energy_above_hull_meV_per_atom": 49, "magnetic_order": "ferromagnetic"}, "notes_on_the_results": {"notes": ["By Löwdin's projections, Al's p orbital along the axis of Vzz holds 0.88 electrons, and the two across it 0.91 each on average. These counts move charge from anions to cations, so they compare only between sites with like neighbours, and to about 0.03 electron. In our tests an imbalance of under 0.2 electron followed the gradient poorly.", "At Y, Co1, Co2 and Co3, a coarser mesh of k-points may change the gradient by up to a quarter, or by 0.04 × 10²¹ V/m² where it is small.", "Where the asymmetry is near 1, Vzz's sign and axis say little."]}, "run_times": {"this_property": ["r²SCAN single point with electric field gradients, 2 runs (24 atoms, spin-polarised): 2.2 min (300 k-points) and 2.8 min (576 k-points) on 16 vCPUs (Intel Xeon).", "r²SCAN single point (24 atoms, 300 k-points, spin-polarised): 1.7 min on 16 vCPUs (Intel Xeon).", "Together these used 1.8 vCPU-hours."]}}